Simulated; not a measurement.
{"material": "A free film of θ (C2/m) Al2O3 with (001) faces, 6 layers of cations thick, in a 2×1 cell, at its crystal's own lattice, with 3 × (H2O taken up) on each face of the cell", "series": ["A free film of θ (C2/m) Al2O3 with (001) faces, 6 layers of cations thick, in a 2×1 cell, at its crystal's own lattice, with n × (H2O taken up) on each face of the cell. What changes is the number n.", "A free film of θ (C2/m) Al2O3 with (001) faces, 6 layers of cations thick, in a 2×1 cell, at its crystal's own lattice, with both faces ended alike. What changes is the ending."], "method": "Plane-wave PAW DFT in VASP 6.6.1, with static nuclei and a 600 eV cutoff, on a neutral periodic film of Al24O42H12 with 14 Å of vacuum and a dipole correction. It was cut from the crystal's r²SCAN+rVV10 structure (indexed on a cell of 11.771, 2.904 and 5.610 Å at 90.0°, 104.0° and 90.0°), with a face of 5.807 × 6.062 Å at 76.1°. Energies are on a 2×2 k-mesh that is shifted off Γ. Levels are on a 2×2 one with Γ, which can miss a band's edge, and so are HSE06's energies, as differences from r²SCAN+rVV10's. One-shot HSE06 is HSE06's energy and levels on r²SCAN+rVV10's orbitals, without self-consistency. There is no vibrational energy, substrate or electrode. The learned potential PET-MAD, with an electrostatic term of ours, relaxed 860 arrangements of a face on 2 cuts of the crystal, with the inside held, and then 64 whole films. It also relaxed 2 starts made from the forms that like films take at another thickness or strain, in a smaller cell or in a like compound. With steps from PET-MAD, r²SCAN+rVV10 relaxed 5 structures, and this is the lowest that keeps the phase. The others ended +0.03, +0.18, +0.21 and +0.24 eV from it. No larger cell was searched, and no other phase unless this film or a like one fell into it. Its cations were cut only as they can be in the face's smallest cell. Every atom was free, with no symmetry. The other functionals' values are single points on that structure and on its crystal's. By our own marks, a film keeps its phase if at most a twentieth of its middle layers' bonds break, as few are new, and as vectors they lie within 0.35 Å of the crystal's on average. A bond that moves by over 1.2 Å counts as broken.", "known_errors": ["r²SCAN+rVV10's adsorption energies of water, with no vibrations, against 10 heats measured on oxides' powders: 39% off on average (our mark is 25%), and 10 are too large in size; the changes between them are 59% off (mark 50%), and 26 of 33 go the right way. This missed our marks.", "r²SCAN+rVV10's adsorption energies of water and ammonia, with no vibrations, against 6 from thermal desorption off single faces of TiO2 and MgO: 24% off on average (our mark is 25%), and 5 are too large in size; the changes between them are 40% off (mark 50%), and 6 of 6 go the right way. This met our marks.", "r²SCAN+rVV10's surface energies with water, against 7 measured on powders: 62% off on average (our mark is 25%), and 0 are too large in size; the changes between them are 92% off (mark 50%), and 13 of 17 go the right way. This missed our marks.", "The crystals' ionisation energies in HSE06, one-shot or self-consistent, against 9 from photoemission on oxides and GaN: 7% off on average (our mark is 10%), and 3 are too large in size; the changes between them are 71% off (mark 50%), and 24 of 27 go the right way. This missed our marks.", "A search with twice the effort, from another seed, found a lower form, by over 0.02 J/m², in 3 of 34 films with an ending or moved ions that keep their phase. The largest gain was 0.09 J/m², or 8% of their mean surface energy.", "The records give the forms so found, but a film with no such start may have missed as much.", "With hydrogen on the faces, the levels depend on which of several nearly tied arrangements is lowest. In 33 of our first 94 watered films with several forms, those within 0.1 eV of each other differed by over 0.5 eV in the vacuum's step, and by up to 1.9 eV, or 30% of an ionisation energy.", "In PBEsol, Quantum ESPRESSO's energies for each area differ from VASP's by 1.1% on average, in 82 of our bare films.", "On average over the 27 of our bare Al2O3 films that had both, one-shot HSE06 differs from self-consistent HSE06 by 0.2% in the energy for each area, +0.06 eV (+0.8%) in the ionisation energy and -0.01 eV (-0.2%) in the gap."], "doubts": ["Some of these results are doubtful; see the notes after them."], "thickness_at_the_crystal's_density_nm": 1.63, "r²SCAN+rVV10_phase": "Of the 56 bonds that its middle has as cut, it has broken 0, and it has made 0 new. As vectors they lie 0.01 Å from the crystal's. The coordination there is 4.9. So it keeps its phase.", "energies": {"about": "The film's energy over that of its crystal and the gases, for the area of its two faces, so it's their mean. The cell takes up 6 H2O, as free molecules at 0 K.", "surface_energy_J_per_m2": {"r²SCAN+rVV10": -0.513, "r²SCAN": -0.54, "PBEsol": -0.54, "LDA": -0.854, "one-shot HSE06": -0.427}, "the_compound's_usual_phase": "α (corundum, R-3c)", "the_film's_energy_over_that_phase's_crystal_and_the_gases_meV_per_cation": {"r²SCAN+rVV10": -14.3, "r²SCAN": -41.3, "PBEsol": -1.4, "LDA": -24.1, "one-shot HSE06": -30.8}, "its_own_crystal's_part_of_that_meV_per_cation": {"r²SCAN+rVV10": 76.9, "r²SCAN": 54.6, "PBEsol": 94.7, "LDA": 127.8, "one-shot HSE06": 45.1}, "coverage": "8.78 × (H2O taken up) per nm²", "energy_of_the_change_from_the_bare_film_eV": {"for": "each (H2O taken up)", "r²SCAN+rVV10": -1.762, "r²SCAN": -1.627, "PBEsol": -1.6, "LDA": -1.963, "one-shot HSE06": -1.445, "methods_agree_on_the_sign": "yes"}}, "r²SCAN+rVV10_stress": {"about": "The film's stress beyond its crystal's, as the mean of its two faces. It's positive where a face would shrink, and x is along the cell's first axis.", "surface_stress_N_per_m": {"xx": -0.99, "yy": -1.87, "xy": -0.43}}, "levels_eV": {"the_top's_vacuum_over_the_bottom's": {"r²SCAN+rVV10": -0.01, "r²SCAN": -0.01, "PBEsol": -0.01, "LDA": -0.01}, "about_the_edges": "Against the vacuum beside each face. The film's own edges are its last filled and first empty levels, wherever in the film they lie. The crystal's edges are those of the bulk, placed by the mean potential at the middle layers' cations, so they leave out surface states and confinement.", "the_film's_own_edges": {"r²SCAN+rVV10": {"top": {"ionisation_energy": 5.5, "electron_affinity": 0.71}, "bottom": {"ionisation_energy": 5.51, "electron_affinity": 0.72}, "gap": 4.79}, "one-shot HSE06": {"top": {"ionisation_energy": 6.35, "electron_affinity": 0.75}, "bottom": {"ionisation_energy": 6.36, "electron_affinity": 0.76}, "gap": 5.6}}, "the_crystal's_edges": {"r²SCAN+rVV10": {"top": {"ionisation_energy": 5.48, "electron_affinity": -0.08}, "bottom": {"ionisation_energy": 5.49, "electron_affinity": -0.07}, "gap": 5.56}, "one-shot HSE06": {"top": {"ionisation_energy": 6.32, "electron_affinity": -0.24}, "bottom": {"ionisation_energy": 6.34, "electron_affinity": -0.23}, "gap": 6.57}}, "change_in_the_crystal's_ionisation_energy_from_the_bare_film_as_the_faces'_mean": {"r²SCAN+rVV10": -2.98, "one-shot HSE06": -2.99, "methods_agree_on_the_sign": "yes"}}, "r²SCAN+rVV10_structure": {"about": "Coordinations are Hoppe's effective ones, with their weighted bond lengths. An anion's charge is Bader's, with its hydrogens'. A face's anions are those down to 1.2 Å under its outer layer of cations.", "space_group_within_0.05_A": "P-1", "its_cut_leaves_two_like_faces": true, "the_crystal": {"coordination": 4.9, "bond_A": 1.85, "bader_charge_e": 2.5, "anions": ["8 O on 3 cations at 1.81 Å, -1.66 e", "4 O on 4 cations at 1.93 Å, -1.68 e"]}, "layers_of_cations_from_the_top": {"coordination": [5.0, 4.9, 4.9, 4.9, 4.9, 5.0], "bond_A": [1.842, 1.849, 1.85, 1.85, 1.849, 1.842], "bader_charge_e": [2.51, 2.5, 2.5, 2.5, 2.5, 2.51]}, "spacings_between_them_A": [2.856, 2.605, 2.838, 2.606, 2.856], "their_changes_from_the_crystal's_percent": [0.7, 0.0, 0.0, 0.0, 0.7], "each_face's_anions_and_any_foreign_ones_inside": {"top": ["4 O on 3 cations at 1.81 Å, -1.66 e", "4 OH on 2 cations at 1.89 Å, -0.84 e", "1 OH2 on 0 cations, -0.01 e"], "bottom": ["4 O on 3 cations at 1.81 Å, -1.66 e", "4 OH on 2 cations at 1.89 Å, -0.84 e", "1 OH2 on 0 cations, -0.01 e"]}, "cell_A": [[5.807, 0.0, 0.0], [1.452, 5.886, 0.0], [0.0, 0.0, 35.2]], "fractional_positions": {"H": "0.0494 0.8182 0.8012; 0.1474 0.6674 0.7665; 0.1892 0.3007 0.7598; 0.6035 0.5530 0.7557; 0.0472 0.0085 0.7431; 0.6414 0.0584 0.7326; 0.6633 0.7158 0.2673; 0.2579 0.7660 0.2568; 0.7012 0.2213 0.2442; 0.1155 0.4738 0.2401; 0.1581 0.1072 0.2334; 0.2579 0.9562 0.1988", "O": "0.1537 0.8106 0.7798; 0.1464 0.4241 0.7420; 0.6444 0.4154 0.7411; 0.4921 0.0680 0.7196; 0.9777 0.0680 0.7186; 0.8266 0.6919 0.6970; 0.3240 0.6930 0.6967; 0.1686 0.3288 0.6721; 0.6701 0.3294 0.6717; 0.5210 0.9116 0.6377; 0.0205 0.9135 0.6373; 0.3624 0.5490 0.6148; 0.8633 0.5494 0.6147; 0.2069 0.1710 0.5878; 0.7063 0.1712 0.5877; 0.5409 0.8339 0.5669; 0.0409 0.8341 0.5668; 0.3852 0.4562 0.5397; 0.8852 0.4560 0.5397; 0.2269 0.0901 0.5169; 0.7267 0.0899 0.5169; 0.5781 0.6845 0.4830; 0.0780 0.6843 0.4830; 0.4197 0.3183 0.4602; 0.9196 0.3181 0.4602; 0.2639 0.9403 0.4331; 0.7639 0.9405 0.4330; 0.5985 0.6031 0.4122; 0.0979 0.6033 0.4121; 0.4415 0.2250 0.3852; 0.9424 0.2253 0.3851; 0.2844 0.8607 0.3626; 0.7838 0.8628 0.3622; 0.6346 0.4449 0.3282; 0.1362 0.4456 0.3278; 0.9807 0.0813 0.3032; 0.4781 0.0824 0.3029; 0.3271 0.7063 0.2813; 0.8126 0.7063 0.2803; 0.6603 0.3589 0.2588; 0.1584 0.3503 0.2579; 0.1524 0.9639 0.2200", "Al": "0.9046 0.3791 0.7057; 0.4065 0.3788 0.7048; 0.5377 0.8413 0.6859; 0.0376 0.8418 0.6852; 0.1527 0.3893 0.6235; 0.6529 0.3903 0.6233; 0.7838 0.8601 0.6052; 0.2844 0.8598 0.6052; 0.4631 0.1448 0.5491; 0.9632 0.1445 0.5491; 0.0954 0.6153 0.5314; 0.5955 0.6154 0.5314; 0.7094 0.1590 0.4685; 0.2095 0.1591 0.4685; 0.3416 0.6298 0.4508; 0.8417 0.6295 0.4508; 0.5210 0.9142 0.3948; 0.0204 0.9145 0.3947; 0.6519 0.3840 0.3766; 0.1521 0.3851 0.3764; 0.2671 0.9325 0.3147; 0.7669 0.9329 0.3140; 0.8983 0.3954 0.2951; 0.4002 0.3953 0.2942"}}, "notes_on_the_results": {"doubts": ["It lies on another cut of the crystal than the one that breaks the fewest bonds, on which it ended higher or left its phase. Like films may lie on either cut, and a difference between them can be mainly due to that.", "Some of its molecules are on no cation, and can turn at little cost, so its levels and the vacuum's step are those of just one of many nearly tied arrangements."]}, "run_times": ["a crystal's r²SCAN+rVV10 relaxation in VASP, with steps from PET-MAD (10 atoms): 394 s on 16 vCPUs (Intel Xeon).", "a search of the faces with the learned potential PET-MAD, 7 runs (30 to 78 atoms): 96 to 742 s each on 16 vCPUs (AMD EPYC, Intel Xeon).", "a film's r²SCAN+rVV10 relaxation in VASP, with steps from PET-MAD, 6 runs (30 atoms): 283 to 620 s each on 16 vCPUs (AMD EPYC, Intel Xeon).", "a film's r²SCAN+rVV10 relaxation in VASP, with steps from PET-MAD, 5 runs (78 atoms): 784 to 1,701 s each on 32 vCPUs (AMD EPYC, Intel Xeon).", "relaxations with the learned potential PET-MAD, 6 runs (30 to 78 atoms): 21 to 43 s each on 8 vCPUs (AMD EPYC, Intel Xeon).", "a film's single points in VASP, in r²SCAN+rVV10, r²SCAN, PBEsol and the LDA, with Bader's charges by critic2 (78 atoms): 486 s on 32 vCPUs (AMD EPYC).", "a film's one-shot HSE06 single point in VASP, after one in r²SCAN+rVV10, 2 runs (30 to 78 atoms): 105 to 474 s each on 16 vCPUs (AMD EPYC).", "a crystal's single points in VASP, in r²SCAN+rVV10, r²SCAN, PBEsol and the LDA, with Bader's charges by critic2, 2 runs (10 to 20 atoms): 132 to 176 s each on 16 vCPUs (AMD EPYC).", "a crystal's one-shot HSE06 single point in VASP, after one in r²SCAN+rVV10 (20 atoms): 112 s on 16 vCPUs (Intel Xeon).", "a crystal's one-shot HSE06 single point in VASP, after one in r²SCAN+rVV10, 3 runs (10 atoms): 70 to 212 s each on 8 vCPUs (AMD EPYC).", "a crystal's r²SCAN+rVV10 relaxation in VASP, with steps from PET-MAD (10 atoms): 409 s on 8 vCPUs (AMD EPYC).", "a crystal's single points in VASP, in r²SCAN+rVV10, r²SCAN, PBEsol and the LDA, with Bader's charges by critic2, 2 runs (10 atoms): 143 to 185 s each on 8 vCPUs (AMD EPYC).", "a film's single points in VASP, in r²SCAN+rVV10, r²SCAN, PBEsol and the LDA, with Bader's charges by critic2 (30 atoms): 188 s on 16 vCPUs (AMD EPYC).", "a film's HSE06 single point in VASP, after one in r²SCAN+rVV10 (30 atoms): 466 s on 32 vCPUs (AMD EPYC).", "a crystal's HSE06 single point in VASP, after one in r²SCAN+rVV10 (10 atoms): 370 s on 16 vCPUs (AMD EPYC).", "a molecule's r²SCAN+rVV10 relaxation in VASP, and its single points in the other functionals (3 atoms): 457 s on 16 vCPUs (AMD EPYC)."]}